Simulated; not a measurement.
{"formula": "SrPuO2(TeO3)2", "space_group": "C2/m", "property": "relaxed structure and formation energy", "method": {"name": "r²SCAN+rVV10", "program": "dft", "known_error": "On compounds of Pa to Cm in our tests, with or without rVV10, it missed over 50 measured formation enthalpies by 0.07 to 0.08 eV per atom and 147 volumes by 2.2% on average."}, "notes": ["A learned potential took the relaxation's first steps, and DFT finished it. No distortion of lower symmetry was looked for, except any that an order of spins or orbitals brings, so the crystal may be unstable against one.", "The values with spin–orbit coupling rest on a further run, with no atom moved and the spins started along c. All the others leave it out. With Pa to Cm we haven't tested the coupling's effect on the formation energy against measurement, and it can differ much between functionals and between programs.", "The hull is built from a list of measured and predicted phases of these elements, in the same method. Most of those were relaxed by a learned potential and then loosely by DFT, which in a few left the potential's cell as it was.", "In our tests the cohesive energies of Th to Cm missed by up to 1 eV per atom.", "The density takes Pu's mass number as 244.", "A label such as O1 counts that element's sites, in the structure's order.", "Our list of phases has no other structure of this formula, so none was compared.", "A partly filled 5f shell has several states in r²SCAN, and a calculation can end in one that is up to 0.1 eV per atom above the lowest, with another gap and another ranking of the magnetic orders.", "The moments on plutonium are the spins alone, without the orbital moment, which opposes the spin and is usually as large or larger. The real moments on plutonium, and their order, may be quite different, or they may vanish.", "Plutonium has no stable isotope, so this crystal is radioactive.", "With spin–orbit coupling a gap in r²SCAN+rVV10 is usually too narrow, so it needn't be nearer the real one than the gap without.", "r²SCAN+rVV10 can choose the wrong magnetic order, or give one to a crystal that really has none."], "caution": "Some of these results are doubtful; see the notes after them.", "structure": {"cell": {"a": 13.19, "b": 5.745, "c": 5.389, "beta": 110.64}, "sites": [["Sr", "2a", 0, 0, 0], ["Pu", "2d", 0, 0.5, 0.5], ["Te", "4i", 0.2101, 0, 0.7215], ["O", "4i", 0.1768, 0, 0.3606], ["O", "4i", 0.4303, 0, 0.7284], ["O", "8j", 0.1102, 0.2283, 0.7536]], "relaxed_in": "r²SCAN+rVV10", "before_relaxation": {"source": "a calculated one from the Alexandria database", "space_group": "C2/m", "cell": {"a": 13.369, "b": 5.848, "c": 5.634, "beta": 110.76}, "sites": [["Sr", "2a", 0, 0, 0], ["Pu", "2d", 0, 0.5, 0.5], ["Te", "4i", 0.2047, 0, 0.709], ["O", "4i", 0.1715, 0, 0.3607], ["O", "4i", 0.4288, 0, 0.7204], ["O", "8j", 0.1064, 0.2281, 0.7473]]}}, "values": {"formation_energy_eV_per_atom": -2.112, "energy_above_hull_meV_per_atom": 106, "cohesive_energy_eV_per_atom": 4.9, "band_gap_eV": 1.47, "gap_is_direct": false, "least_direct_gap_eV": 1.52, "density_g_per_cm3": 6.21, "volume_Å3_per_atom": 15.92, "magnetic_order": "ferromagnetic", "kind_of_order_is_decided_in_this_method": false, "net_moment_μB_per_formula_unit": 2.0, "formation_energy_with_spin_orbit_eV_per_atom": -2.134, "band_gap_with_spin_orbit_eV": 1.3, "dimensions_of_bonding": 2, "is_polar": false, "nearest_neighbours_Å": {"Pu–O": 1.78, "Te–O": 1.84, "Sr–O": 2.45}, "neighbours": {"Sr": "10 O (2 at 2.45, 4 at 2.64 and 4 at 3.21 Å)", "Pu": "6 O (2 at 1.78 and 4 at 2.24 Å, the nearest two 180° apart) [PuO₆ octahedron, uneven bonds]", "Te": "3 O (1 at 1.84 and 2 at 1.91 Å) [TeO₃ trigonal pyramid]", "O1": "1 Te at 1.84 Å and 1 Sr at 2.45 Å", "O2": "1 Pu at 1.78 Å and 2 Sr at 3.21 Å", "O3": "1 Te at 1.91 Å, 1 Pu at 2.24 Å and 1 Sr at 2.64 Å"}, "shortest_distances_of_other_pairs_Å": {"Sr–Te": 3.59, "Sr–Pu": 3.94}, "lowest_mixture_of_other_formulas": [{"formula": "SrTe3O8", "space_group": "P4_2/m", "share_of_atoms": 0.5, "formation_energy_eV_per_atom": -1.614, "structure_is_from": "the Materials Project"}, {"formula": "PuO2", "space_group": "Fm-3m", "share_of_atoms": 0.25, "formation_energy_eV_per_atom": -3.627, "structure_is_from": "the Materials Project"}, {"formula": "SrTeO4", "space_group": "Pbcn", "share_of_atoms": 0.25, "formation_energy_eV_per_atom": -2.019, "structure_is_from": "the Materials Project"}], "energy_above_that_mixture_meV_per_atom": 106}, "notes_on_the_results": {"notes": ["The lowest orders that were compared lie within 1 meV per magnetic atom of each other, so in this method the crystal would order only below about 10 K, if at all, unless other pairs of spins couple more strongly.", "Through its 10 O, Sr shares edges with 2 Sr, 4 Pu and 2 Te, and corners with 2 Te. Through its 6 O, Pu shares edges with 4 Sr, and corners with 4 Te. Through its 3 O, Te shares an edge with 1 Sr, and corners with 1 Sr and 2 Pu.", "The strongest bonds, judged by their lengths, form layers, and the shortest contact between those is Te–O at 2.89 Å.", "The formation energy is relative to fcc Sr (ferromagnetic in r²SCAN+rVV10, unlike the real metal; the moments lower that metal by about 8 meV per Sr atom), distorted δ-Pu (not its usual form, antiferromagnetic in r²SCAN+rVV10, unlike the real metal), trigonal Te and O₂ molecules.", "The magnetic order is undecided, since the lowest states are too close to rank with confidence.", "The band gap is indirect, from a point near k = (0.67, 0, 0.33) to the zone-boundary point k = (0.5, 0.5, 0). Both edges of the gap belong to the majority spin. The least direct gap within one spin lies at a point near k = (0.07, 0.48, −0.31). r²SCAN puts the filled 5f levels of plutonium too high and the empty ones too low, so the real gap may be much wider than r²SCAN's, as it was by 1.5 to 2 eV in our tests of three dioxides. Here k is in the reciprocal axes of the conventional cell."]}, "run_times": {"relaxation_and_ground_state": ["The learned potential PET-OMat, first guess at the structure, which DFT may not use (12 atoms): 9 s on 4 vCPUs (AMD EPYC).", "r²SCAN+rVV10 single point, 7 runs (12 atoms): from 23 s (48 k-points, light settings) to 73 s (60 k-points, spin-polarised, light settings) on 4 vCPUs (Intel Xeon), summing to 6.2 min.", "r²SCAN+rVV10 single point, 11 runs (spin-polarised): from 27 s (24 atoms, 30 k-points, light settings) to 88 s (24 atoms, 24 k-points, light settings) on 16 vCPUs, summing to 9.5 min.", "r²SCAN+rVV10 relaxation, 4 runs (spin-polarised): from 61 s (12 atoms, 240 k-points, 2 steps) to 3.6 min (12 atoms, 48 k-points, 16 steps) on 16 vCPUs, summing to 8.8 min.", "r²SCAN+rVV10 single point with band energies, 3 runs (12 atoms, 240 k-points, spin-polarised): from 72 s (bands at 70 k-points) to 1.7 min (bands at 110 k-points) on 16 vCPUs (Intel Xeon), summing to 4.1 min.", "r²SCAN+rVV10 single point with band energies (12 atoms, 32 k-points, bands at 16 k-points, spin-polarised): 65 s on 4 vCPUs (Intel Xeon).", "r²SCAN+rVV10+SOC single point with band energies, 2 runs (12 atoms, 32 k-points): 1.8 min (bands at 16 k-points) and 4.8 min (with a search for the band edges over many further k-points) on 16 vCPUs (Intel Xeon).", "Together these used 8.3 vCPU-hours."]}}